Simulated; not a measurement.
{"formula": "La3Ta2N5S2", "space_group": "I4/mmm", "property": "electronic permittivity and Born charges", "method": {"name": "HSE06 perturbation theory, with the ions held, on the structure from r²SCAN", "program": "dft", "known_error": "In our tests of HSE06 on 19 crystals without moments, the electronic permittivity was typically 2% from the measured one, and at worst 35% too low."}, "notes": ["The indices and the reflectance, at normal incidence, hold well below the gap and above the vibrations, and the polarisability is by Clausius and Mossotti's relation. A single permittivity is a mean over directions, and the single index and the reflectance follow from the mean electronic permittivity. The principal indices are listed lowest first, and the birefringence is their spread.", "Tensors have x along a and y in the plane of a and b, and a Born tensor is that of the atom at its site's listed position, with a row for each direction of the field. An element's sites are numbered in the structure's order.", "The values leave out spin–orbit coupling."], "caution": "Some of these results are doubtful; see the notes after them.", "values": {"electronic_permittivity": 9.0, "refractive_index": 3.0, "principal_refractive_indices": [2.797, 3.095, 3.095], "birefringence": 0.298, "reflectance_below_the_gap": 0.25, "electronic_polarisability_Å3_per_formula_unit": 33.8, "electronic_permittivity_tensor": [[9.58, 0, 0], [0, 9.58, 0], [0, 0, 7.82]], "born_charges_e": [{"site": "La1", "mean": 4.03, "tensor": [[4.24, 0, 0], [0, 4.24, 0], [0, 0, 3.61]]}, {"site": "La2", "mean": 4.19, "tensor": [[4.08, 0, 0], [0, 4.08, 0], [0, 0, 4.41]]}, {"site": "Ta", "mean": 8.8, "tensor": [[10.04, 0, 0], [0, 10.04, 0], [0, 0, 6.32]]}, {"site": "N1", "mean": -4.44, "tensor": [[-3.23, 0, 0], [0, -3.23, 0], [0, 0, -6.85]]}, {"site": "N2", "mean": -4.97, "tensor": [[-8.14, 0, 0], [0, -3.93, 0], [0, 0, -2.84]]}, {"site": "S", "mean": -2.84, "tensor": [[-2.55, 0, 0], [0, -2.55, 0], [0, 0, -3.42]]}]}, "structure": {"cell": {"a": 4.097, "c": 23.23}, "sites": [["La", "2a", 0, 0, 0], ["La", "4e", 0, 0, 0.1664], ["Ta", "4e", 0, 0, 0.416], ["N", "2b", 0, 0, 0.5], ["N", "8g", 0, 0.5, 0.0921], ["S", "4e", 0, 0, 0.298]], "relaxed_in": "r²SCAN", "starting_structure": "a calculated one from the Alexandria database"}, "ground_state": {"method": "r²SCAN", "program": "dft", "energy_above_hull_meV_per_atom": 0, "magnetic_order": "none"}, "notes_on_the_results": {"notes": ["Those differ slightly, which adds to the error of any difference between the runs, and can by itself fail a check.", "The field's first k-mesh was too coarse, so HSE06's response is from a finer one.", "Where the gap without exact exchange is narrow or closed, as it is here, HSE06's electronic permittivity can be far off.", "The structure's stability wasn't tested in HSE06. In r²SCAN a vibration at Γ is imaginary, at 155i cm⁻¹.", "The remaining notes are on the crystal's structure and ground state.", "At its size, the gap in r²SCAN is typically 20 to 40% too narrow, by our tests, and can be under half the real one."]}, "run_times": {"this_property": ["HSE06 single point (12 atoms, 49 k-points): 21 s on 16 vCPUs (Intel Xeon).", "HSE06 DFPT permittivity and Born charges with their ground state (12 atoms, 49 k-points): 15 min on 16 vCPUs (Intel Xeon).", "r²SCAN DFPT permittivity and Born charges with their ground state (12 atoms, 49 k-points): 2.3 min on 4 vCPUs (Intel Xeon).", "r²SCAN DFPT permittivity and Born charges with their ground state (12 atoms, 243 k-points, further k-points of its own for the field's response): 63 s on 16 vCPUs (Intel Xeon).", "HSE06 DFPT permittivity and Born charges with their ground state (12 atoms, 144 k-points, further k-points of its own for the field's response): 8.2 min on 32 vCPUs (Intel Xeon).", "Together these used 8.8 vCPU-hours."]}}